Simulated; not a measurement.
{"formula": "CaCl2", "space_group": "Pnnm", "property": "refractive index and optical absorption", "method": {"name": "r²SCAN+rVV10 by independent particles, moved to HSE06's gap, without excitons, local fields, phonons or spin–orbit coupling", "program": "dft", "known_error": "In our tests on 54 crystals with direct gaps over 1.2 eV, it missed the refractive index measured below the gap by 3% on average, while Abbe numbers were about a quarter too high, and absorption near the edge was often only half the measured."}, "notes": ["The onsets rest on HSE06's gap, which is too narrow in such halides, and leave out excitons, which lower a real edge and so take back part of that error. In our tests on five, that gap lay from 1.5 eV under the measured edge of absorption to 0.3 above it.", "The remaining notes are on the crystal's structure and ground state.", "A real form can lie above another if it is made at high pressure or temperature. DFT can also misrank two forms, as r²SCAN puts rutile above anatase, and hcp Co above bcc.", "The gap of a halide in r²SCAN+rVV10 is typically 25 to 35% too narrow, by our tests."], "caution": "The crystal's structure or ground state is in some doubt; see the notes after the results.", "values": {"refractive_index_at_long_wavelengths": 1.66, "electronic_permittivity": 2.76, "refractive_index_at_589_nm": 1.68, "refractive_index_at_589_nm_by_polarisation": {"along a": 1.67, "along b": 1.67, "along c": 1.7}, "birefringence_at_long_wavelengths": 0.024, "birefringence_at_589_nm": 0.025, "abbe_number": 49, "onset_of_direct_absorption_at_1_per_μm_eV": 7.4, "onset_above_band_gap_eV": 0.34, "onset_of_direct_absorption_at_10_per_μm_eV": 7.81, "direct_absorption_at_589_nm_per_μm": 0, "efficiency_of_an_ideal_solar_cell_0.5_μm_thick_by_direct_absorption_percent": 0.0}, "measured": ["Measured: refractive index 1.52 (at 589 nm, 298 K).", "Measured: refractive index 1.605 (hydrophilite, at 589 nm)."], "structure": {"cell": {"a": 6.16, "b": 6.463, "c": 4.124}, "sites": [["Ca", "2a", 0, 0, 0], ["Cl", "4g", 0.2628, 0.3402, 0]], "relaxed_in": "r²SCAN+rVV10", "starting_structure": "a measured one from the Crystallography Open Database"}, "ground_state": {"method": "r²SCAN+rVV10", "program": "dft", "energy_above_hull_meV_per_atom": 10, "magnetic_order": "none"}, "notes_on_the_results": {"notes": ["Every transition is moved up by 1.02 eV, which makes the least direct gap 7.06 eV, as in HSE06. That is also its band gap.", "The transition across r²SCAN+rVV10's least direct gap, at Γ, is weak: its Kane energy 2|p|²/m is 0.22 eV, as a mean over polarisations (0.24 along a, 0.42 along b and 0.00 along c). That is summed over the 3 transitions within about 0.03 eV of the lowest. The first transition at that point whose mean Kane energy is 1 eV or more lies 0.32 eV higher.", "Direct absorption that is under 1 per μm, but can still matter in a thick piece, begins at the least direct gap of 7.06 eV.", "Some polarisation reaches 1 per μm at 7.36 eV, and at 7.65 eV all of them do, a spread of 0.29 eV. By axis, it is first reached at 7.38 eV along a, 7.36 eV along b and 7.65 eV along c.", "Up to 14 eV, the mean ε₂, smoothed, has peaks of 4.5 at 8.9 eV and 5.0 at 10.5 eV.", "The remaining notes are on the crystal's structure and ground state.", "The crystal lies 10 meV per atom above another structure of this formula, one built by analogy in space group Pbca."]}, "run_times": {"this_property": ["HSE06 single point with band energies (6 atoms, 45 k-points, bands at 7 k-points): 9 s on 16 vCPUs (AMD EPYC).", "r²SCAN+rVV10 single point with independent-particle optics, 2 runs (6 atoms, 120 k-points): 15 s (1 k-point for the optics, 29 empty bands) and 1.9 min (43 empty bands) on 4 vCPUs (AMD EPYC).", "Together these used 11 vCPU-minutes."]}}